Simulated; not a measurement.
{"material": "amorphous Si₈₂Mg₁₈ oxynitride with 15% N", "nominal_atomic_percent": {"Mg": 6.68, "N": 9.43, "O": 53.44, "Si": 30.45}, "how_its_cells_were_made": "The learned potential PET-MAD-S 1.6 cooled 6 melts of about 102 atoms (starting temperature 3900 to 4400 K) at 87 to 97 K/ps, with its pressure corrected to DFT's, to 45% of their starting temperature, and then to 300 K in a few ps. VASP, in r²SCAN+rVV10 without spin, then relaxed each glass's atoms and volume at 0 K. Springs kept the hot anions from pairing. So fast a quench leaves more disorder than a real glass has, and the composition may really crystallise or unmix.", "cell": "Number 6 of 6. One cell's values scatter about the glass's.", "atoms_in_the_cell": {"Mg": 7, "N": 10, "O": 54, "Si": 31}, "structure": {"method": "A learned potential's quench, last relaxed in r²SCAN+rVV10 by our DFT code.", "cubic_cell_side_angstrom": 10.844, "positions_angstrom": {"Mg": [[6.91, 3.43, 0.54], [10.77, 4.28, 8.11], [8.79, 8.15, 2.12], [9.0, 4.65, 2.48], [8.16, 1.06, 9.61], [8.47, 0.4, 2.09], [7.65, 3.74, 5.78]], "N": [[10.49, 8.97, 1.18], [0.87, 0.28, 10.37], [1.03, 0.29, 7.56], [10.1, 3.26, 1.35], [1.78, 6.88, 9.87], [9.6, 4.41, 6.23], [10.63, 4.88, 10.04], [2.66, 4.9, 0.29], [3.4, 1.81, 4.5], [3.41, 10.74, 9.05]], "O": [[6.08, 1.05, 9.07], [3.16, 5.6, 5.98], [7.73, 3.67, 3.8], [4.88, 1.61, 6.81], [5.09, 3.79, 5.4], [0.85, 5.8, 4.64], [2.37, 8.48, 1.65], [9.84, 10.23, 5.56], [2.17, 8.6, 7.75], [7.33, 10.4, 5.87], [8.44, 1.13, 4.02], [7.41, 2.37, 7.09], [3.98, 5.72, 8.87], [10.28, 1.89, 6.2], [3.19, 4.38, 3.7], [5.54, 3.63, 8.34], [10.55, 8.13, 8.53], [4.38, 7.29, 0.03], [6.4, 8.11, 5.88], [8.8, 6.33, 7.79], [7.61, 5.82, 5.46], [6.55, 5.91, 9.58], [9.83, 7.24, 5.57], [7.79, 5.21, 0.98], [4.88, 9.1, 1.92], [3.2, 10.42, 6.19], [10.56, 3.08, 3.9], [5.15, 3.94, 10.79], [0.59, 8.09, 3.49], [1.69, 2.41, 2.48], [10.77, 2.49, 9.23], [5.77, 5.89, 7.15], [5.19, 6.19, 4.53], [7.16, 1.9, 1.89], [0.68, 6.44, 1.42], [9.42, 6.47, 3.13], [8.67, 7.29, 10.17], [3.18, 0.03, 0.99], [8.39, 2.96, 10.13], [7.96, 8.76, 7.99], [1.22, 3.8, 6.21], [1.14, 0.43, 4.84], [8.3, 9.6, 3.36], [9.46, 0.31, 8.5], [6.82, 7.64, 0.91], [4.07, 2.84, 1.9], [9.0, 0.11, 0.28], [2.96, 2.22, 10.44], [6.02, 1.66, 4.35], [5.65, 9.61, 10.33], [10.6, 0.72, 2.15], [3.16, 10.13, 3.57], [1.01, 6.15, 7.36], [5.55, 9.72, 7.73]], "Si": [[4.83, 2.17, 5.3], [0.08, 2.34, 2.43], [10.55, 10.57, 0.71], [7.26, 2.18, 3.47], [5.47, 5.21, 8.59], [6.86, 9.26, 6.9], [4.14, 5.0, 4.84], [1.03, 5.62, 0.03], [2.58, 0.64, 10.45], [2.48, 10.22, 7.65], [7.46, 6.39, 10.81], [9.05, 5.99, 6.24], [5.11, 10.49, 9.07], [10.59, 6.91, 4.16], [9.94, 3.39, 10.52], [3.32, 6.23, 10.24], [3.69, 3.49, 0.41], [1.58, 5.4, 6.02], [5.41, 8.4, 0.56], [0.05, 0.83, 8.9], [3.37, 9.67, 2.05], [9.01, 7.7, 8.64], [1.19, 7.48, 8.41], [2.73, 0.24, 4.78], [8.47, 10.47, 4.72], [3.07, 2.84, 3.14], [6.03, 2.2, 7.82], [0.11, 0.42, 6.1], [10.62, 3.29, 5.5], [0.83, 8.02, 1.84], [6.19, 6.55, 5.76]]}}, "density": {"method": "The volume that VASP's r²SCAN+rVV10 gave after the learned potential's quench.", "known_error": "It was 4% from the measured density (root mean square) in 45 oxide glasses and dense films.", "g_per_cm3": 2.66}, "thermal_conductivity": {"method": "Calculated by the harmonic theory of Allen and Feldman, in r²SCAN+rVV10 without spin, by our plane-wave PAW DFT code. That relaxed the cell's atoms again at its volume, to 0.003 eV/Å, and found its force constants by perturbation theory, at 500 eV and Γ. They were interpolated to 4×4×4 wavevectors, with the long-ranged forces of the Born charges. A mode's diffusivity sums its couplings to the others by the heat flux, and we gave that sum's delta function a Gaussian's standard deviation of 1.5 meV, which is four spacings of the lower half of the modes. The modes have Bose–Einstein statistics, and the structure is frozen at every temperature. Anharmonicity, the long free paths of sound waves, any electrons' heat and a film's interfaces are left out.", "known_error": "It usually reads low, and it failed its check on films. For about 55 bulk oxide glasses at room temperature, it gave a median 0.8 of the measured value, and 0.65 to 1.1 for eight in ten. About a quarter of those were measured as diffusivities, which we multiplied by our own heat capacities. For 19 oxide and nitride films the median was 0.8 too, but that range was 0.5 to 1.6, and it predicted the changes between one laboratory's films no better than assuming none. In–Zn and In–Ga–Zn oxides read 0.45 to 0.75, and no oxide of Hf or Zr could be checked. Other temperatures are nearly unchecked, and the cold values can be much lower still, as Si₃N₄'s was at 100 K.", "cautions": ["Some of these results are doubtful; see the notes after them."], "at_300_k_w_per_m_k": 1.08, "along_x_y_and_z_at_300_k_w_per_m_k": [1.07, 1.08, 1.08], "by_temperature_w_per_m_k": {"100 K": 0.486, "150 K": 0.714, "200 K": 0.875, "250 K": 0.991, "300 K": 1.08, "400 K": 1.19, "500 K": 1.26, "600 K": 1.31}, "notes_on_the_results": {"cautions": ["In this cell, some interpolated modes away from Γ are imaginary, and are left out."]}}, "dielectric_response": {"method": "Perturbation theory in r²SCAN+rVV10 by our DFT code, on a shifted 2×2×2 mesh, with the ions' part from the harmonic modes at Γ. One soft mode can dominate that part in a cell.", "known_error": "These weren't themselves checked against measurements. In 356 oxide cells both constants were a median 2% above those of a method in VASP, whose static constant erred by about 25% against measured oxides. That one was 1.6 to 1.8 times too high for five of nine films with much La or Zr, and only 0.4 to 0.6 of the four highest measured constants, those of Nb₂O₅, SrTa₂O₆, LaLuO₃ and a bismuth borate.", "electronic_dielectric_constant": 2.62, "static_dielectric_constant": 5.77, "mean_born_charges_e": {"Mg": 2.02, "N": -2.06, "O": -1.73, "Si": 3.22}}, "run_times": ["r²SCAN+rVV10 relaxation, perturbation theory with a field and Allen–Feldman sums in our DFT code (102 atoms): 402 s on 16 vCPUs (AMD EPYC)."]}